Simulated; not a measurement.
{"material": "amorphous SiO₂/largely crystalline HfO₂ with an oxide layer of 50% Al and 50% In", "family": "dipole layers between amorphous silica and largely crystalline hafnia", "design": {"dopant": "Al", "codopant": "In", "share": 50}, "added_cations_1e14_per_cm2": {"Al": 3.63, "In": 3.63}, "method": "Learned potentials made this structure. NEP89 quenched the two films, and PET-MAD relaxed them, and then, with every mass set to 25 u, melted the middle of the stack at 5000 K, held it at 3200 K for 4.5 ps, cooled it to 1400 K in 9 ps and then to 100 K, and relaxed it. r²SCAN at 500 eV (PAW, Γ point, dipole correction) then relaxed it for up to 12 steps, towards 0.12 eV/Å. Atoms tagged 0 stayed where the potentials put them, and those tagged 2 moved as one body. The undoped stacks' and crystalline oxides' values were calculated beforehand in the DFT code, with the same PAW files. A threshold shift is the vacuum step of a blank, which is the same stack with a layer of HfO₂, less this stack's.", "check_against_measurements": "This method missed its check: for six elements, differences between mean shifts were 0.32 V off, where 0.25 was allowed and predicting no change gives 0.44. That supports a large change's direction, and not its size. The other quantities are unchecked. Measured with Al alone, in other stacks: +40 mV for each 10¹⁴/cm² (Suarez-Segovia et al., IEEE Electron Device Letters), and +0.12 V for 0.56 nm of its oxide (Zheng et al., IEEE Transactions on Electron Devices, 2022). No measured shift was compared for In.", "limits": "There is no silicon channel, gate metal or fixed charge, and the layer was put at the interface by hand. The potentials have no explicit long-range electrostatics. PET-MAD's energies favour large dipoles more than r²SCAN's do, so it probably exaggerates differences between layers. The slab's free faces can set its gap. The melt's height is fixed by an assumed volume for each oxide, which the added thickness mostly repeats.", "note": "This is one small glass. Its step scatters from glass to glass by 0.6 to 1.2 V, depending on the layer, so only the mean of many is a prediction. A state's shares are as the DFT code divides it among the atoms, and another division would give other shares.", "zero_of_the_shifts": "The blank only adds HfO₂ to HfO₂, which should shift nothing, yet its vacuum step lies 0.26 ± 0.05 V from that of the stack with no layer, for an unknown cause. So the zero of these shifts is unsure by about that much, and those from the blank were mostly more negative than the measured ones.", "threshold_shift_of_all_cells_V": {"mean": 0.037, "standard_error": 0.075, "cells": 128, "mean_from_the_stack_with_no_layer": 0.302}, "r2SCAN": {"vacuum_step_hafnia_less_silica_eV": -1.419, "slab_gap_eV": 3.023, "highest_filled_state_shares": {"Si": 0.0, "O": 0.95, "Hf": 0.05, "Al": 0.0, "In": 0.0}, "lowest_empty_state_shares": {"Si": 0.03, "O": 0.53, "Hf": 0.02, "Al": 0.03, "In": 0.39}, "threshold_shift_V": -0.107, "largest_force_left_eV_per_angstrom": 0.086, "dopants": {"Al": {"effective_coordination_number": 3.98, "oxygen_bond_angstrom": 1.787, "share_of_its_oxygens_on_Si": 0.36, "share_of_its_oxygens_on_Hf": 0.43}, "In": {"effective_coordination_number": 4.78, "oxygen_bond_angstrom": 2.159, "share_of_its_oxygens_on_Si": 0.56, "share_of_its_oxygens_on_Hf": 0.38}}, "Si_O_Si_bridges": 43, "oxygens_on_one_Si": 11, "O_O_bonds": 0}, "structure_from_the_learned_potentials": {"cell_angstrom": [10.5, 10.5, 29.0], "elements": "Si Si O O Si O Si O Si Si O O O O O O Si O O Si O O Si O O O O O Si O O O O Si O O Si Si O O Si O Si Si O O Si Si O O O O O O Si O O O O O O O Si O O Si O Si Si O O Si O O O Hf Hf O Hf Hf O Hf Hf O O O O O O Hf O O O O O O O O O Hf Hf O O O Hf Hf O O O Hf O O O O Hf O Hf O O Hf Hf O Hf Hf Hf Hf O O O O O Hf O Hf O O O O O Hf O O O Hf Al In O O Al In O O O O Al Al O O O O In In O O", "tags": "10101111000111100010000110110000000110011110001110101001110001100001000111221222111212212211122122212112111212222121112212112121112222112121112211111111111111111111", "positions_angstrom": [[9.859, 4.851, 11.015], [3.743, 7.962, 6.347], [7.958, 3.844, 14.177], [6.683, 7.696, 8.242], [7.381, 4.524, 12.86], [1.254, 7.858, 9.659], [6.453, 10.016, 12.345], [2.705, 5.624, 9.381], [7.82, 4.75, 7.4], [2.595, 2.684, 7.676], [5.491, 1.182, 6.513], [4.2, 1.079, 10.741], [4.537, 6.086, 12.344], [7.104, 6.192, 13.061], [6.272, 10.067, 10.713], [7.615, 5.301, 8.918], [2.109, 6.927, 8.656], [10.08, 1.79, 8.513], [6.348, 6.874, 10.629], [6.416, 6.373, 9.126], [4.412, 10.348, 8.475], [3.906, 3.559, 7.996], [4.159, 0.345, 6.939], [5.354, 0.507, 13.004], [7.927, 10.31, 13.033], [9.396, 4.462, 7.237], [2.71, 4.812, 13.07], [3.828, 2.77, 12.693], [6.806, 7.455, 6.63], [1.114, 6.364, 7.524], [6.284, 1.548, 9.01], [2.072, 2.208, 9.113], [2.573, 7.153, 5.495], [4.028, 4.717, 9.116], [5.128, 5.672, 8.464], [0.065, 3.637, 10.235], [10.115, 7.755, 9.742], [6.64, 1.864, 7.444], [7.368, 5.939, 6.375], [0.252, 5.166, 12.359], [4.015, 1.214, 12.353], [9.814, 6.183, 10.103], [6.616, 0.187, 16.452], [9.496, 8.738, 6.702], [3.752, 9.564, 6.047], [1.523, 3.654, 7.003], [4.305, 4.307, 12.218], [0.561, 2.156, 9.748], [4.321, 4.156, 10.588], [0.493, 5.216, 5.307], [5.904, 3.991, 12.587], [6.892, 3.44, 7.167], [8.386, 4.428, 11.595], [9.544, 8.254, 8.263], [1.056, 6.641, 5.932], [9.557, 8.606, 11.0], [8.218, 10.236, 16.426], [0.528, 1.132, 10.982], [3.296, 7.754, 7.911], [2.926, 1.389, 6.786], [8.011, 1.134, 7.047], [0.833, 2.687, 13.259], [1.153, 4.234, 13.343], [10.473, 7.84, 5.75], [5.292, 7.533, 6.014], [9.605, 1.288, 7.019], [10.063, 10.273, 6.637], [5.29, 0.477, 9.721], [0.107, 3.94, 6.299], [7.954, 8.522, 6.16], [10.096, 2.412, 5.91], [5.9, 6.899, 12.144], [3.581, 5.599, 19.292], [8.627, 9.466, 19.607], [2.037, 4.089, 21.876], [8.756, 0.588, 23.258], [7.612, 3.683, 16.185], [4.755, 7.594, 21.682], [3.51, 0.59, 23.267], [6.171, 2.34, 22.157], [8.674, 5.924, 19.69], [1.497, 9.394, 18.042], [1.904, 2.057, 18.325], [10.007, 4.092, 21.672], [0.748, 2.46, 20.003], [10.006, 0.591, 21.676], [4.806, 2.344, 23.634], [5.615, 7.329, 17.794], [4.756, 0.594, 21.68], [0.923, 5.84, 22.158], [1.267, 8.068, 13.871], [5.869, 0.526, 17.82], [0.377, 0.621, 18.137], [10.005, 7.591, 21.673], [2.036, 7.592, 21.878], [5.857, 9.355, 15.814], [10.054, 2.343, 23.632], [7.614, 9.341, 23.682], [7.613, 5.836, 23.687], [4.17, 8.146, 16.529], [6.171, 9.34, 22.16], [0.884, 4.194, 17.835], [6.191, 4.148, 17.844], [2.363, 2.34, 23.693], [9.651, 7.75, 19.583], [9.594, 0.691, 19.668], [2.705, 6.543, 16.452], [2.364, 9.341, 23.692], [0.719, 9.284, 20.007], [3.508, 7.59, 23.269], [7.285, 0.59, 21.866], [4.756, 4.098, 21.682], [2.036, 0.59, 21.879], [0.219, 9.273, 16.293], [0.923, 2.34, 22.161], [3.692, 2.681, 18.953], [7.313, 5.998, 18.104], [6.052, 5.898, 19.97], [10.055, 9.336, 23.632], [8.76, 7.587, 23.259], [9.8, 4.129, 19.45], [7.612, 2.338, 23.681], [4.813, 0.703, 19.468], [4.697, 7.464, 19.601], [0.922, 9.34, 22.161], [1.895, 5.992, 18.288], [7.286, 4.09, 21.867], [7.13, 5.696, 16.011], [0.584, 7.531, 18.136], [5.464, 9.323, 20.003], [7.282, 7.588, 21.874], [3.508, 4.09, 23.268], [10.054, 5.838, 23.629], [8.759, 4.088, 23.257], [2.941, 0.28, 18.708], [0.168, 0.046, 13.839], [4.805, 5.841, 23.644], [9.477, 2.651, 15.886], [2.362, 5.841, 23.688], [5.037, 4.035, 19.471], [0.757, 5.75, 20.013], [8.717, 2.429, 19.468], [4.807, 9.343, 23.638], [6.168, 5.838, 22.165], [0.564, 3.463, 16.115], [2.605, 6.502, 14.356], [1.779, 2.26, 16.396], [8.502, 7.616, 17.647], [9.089, 8.676, 16.386], [6.723, 7.398, 14.889], [3.14, 8.09, 18.47], [5.929, 2.3, 20.102], [4.597, 7.197, 14.847], [8.763, 4.5, 17.624], [1.097, 1.106, 12.612], [1.33, 9.48, 14.94], [6.063, 8.424, 12.749], [8.704, 8.086, 14.743], [0.936, 4.713, 14.893], [6.877, 1.642, 15.664], [9.702, 8.701, 12.989], [8.816, 1.039, 14.714], [2.686, 0.446, 12.882], [2.696, 9.473, 16.092]]}, "structure_after_r2SCAN": {"cell_angstrom": [10.5, 10.5, 29.0], "elements": "Si Si O O Si O Si O Si Si O O O O O O Si O O Si O O Si O O O O O Si O O O O Si O O Si Si O O Si O Si Si O O Si Si O O O O O O Si O O O O O O O Si O O Si O Si Si O O Si O O O Hf Hf O Hf Hf O Hf Hf O O O O O O Hf O O O O O O O O O Hf Hf O O O Hf Hf O O O Hf O O O O Hf O Hf O O Hf Hf O Hf Hf Hf Hf O O O O O Hf O Hf O O O O O Hf O O O Hf Al In O O Al In O O O O Al Al O O O O In In O O", "tags": "10101111000111100010000110110000000110011110001110101001110001100001000111221222111212212211122122212112111212222121112212112121112222112121112211111111111111111111", "positions_angstrom": [[9.904, 4.886, 10.924], [3.743, 7.962, 6.347], [8.146, 3.772, 13.981], [6.683, 7.696, 8.242], [7.481, 4.526, 12.748], [1.278, 7.878, 9.654], [6.611, 10.069, 12.286], [2.704, 5.622, 9.387], [7.82, 4.75, 7.4], [2.595, 2.684, 7.676], [5.491, 1.182, 6.513], [4.193, 1.019, 10.789], [4.616, 6.156, 12.371], [7.253, 6.182, 12.98], [6.31, 10.091, 10.672], [7.615, 5.301, 8.918], [2.109, 6.927, 8.656], [10.08, 1.79, 8.513], [6.34, 6.868, 10.619], [6.416, 6.373, 9.126], [4.412, 10.348, 8.475], [3.906, 3.559, 7.996], [4.159, 0.345, 6.939], [5.45, 0.471, 13.002], [8.071, 10.467, 12.884], [9.396, 4.462, 7.237], [2.803, 4.848, 12.901], [3.932, 2.756, 12.715], [6.806, 7.455, 6.63], [1.114, 6.364, 7.524], [6.284, 1.548, 9.01], [2.072, 2.208, 9.113], [2.573, 7.153, 5.495], [4.028, 4.717, 9.116], [5.128, 5.672, 8.464], [0.123, 3.654, 10.191], [10.138, 7.766, 9.706], [6.64, 1.864, 7.444], [7.368, 5.939, 6.375], [0.299, 5.287, 12.24], [4.122, 1.197, 12.412], [9.838, 6.191, 9.992], [7.02, 0.297, 16.239], [9.496, 8.738, 6.702], [3.752, 9.564, 6.047], [1.523, 3.654, 7.003], [4.366, 4.297, 12.193], [0.572, 2.165, 9.725], [4.36, 4.15, 10.573], [0.493, 5.216, 5.307], [5.975, 4.037, 12.535], [6.892, 3.44, 7.167], [8.436, 4.418, 11.451], [9.544, 8.254, 8.263], [1.056, 6.641, 5.932], [9.57, 8.62, 10.942], [8.619, 10.377, 16.152], [0.595, 1.129, 10.944], [3.296, 7.754, 7.911], [2.926, 1.389, 6.786], [8.011, 1.134, 7.047], [0.914, 2.831, 13.106], [1.228, 4.385, 13.222], [10.473, 7.84, 5.75], [5.292, 7.533, 6.014], [9.605, 1.288, 7.019], [10.063, 10.273, 6.637], [5.291, 0.474, 9.723], [0.107, 3.94, 6.299], [7.954, 8.522, 6.16], [10.096, 2.412, 5.91], [6.022, 6.941, 12.163], [3.992, 5.78, 19.004], [9.06, 9.645, 19.331], [2.471, 4.274, 21.598], [9.19, 0.773, 22.98], [7.954, 3.786, 16.046], [5.189, 7.779, 21.405], [3.944, 0.775, 22.99], [6.605, 2.525, 21.88], [9.104, 6.109, 19.451], [1.922, 9.574, 17.72], [2.322, 2.231, 18.032], [10.441, 4.277, 21.394], [1.193, 2.624, 19.73], [10.44, 0.776, 21.398], [5.24, 2.529, 23.356], [6.041, 7.487, 17.523], [5.19, 0.779, 21.402], [1.357, 6.025, 21.88], [1.684, 8.275, 13.579], [6.309, 0.615, 17.626], [0.803, 0.79, 17.841], [10.439, 7.776, 21.395], [2.47, 7.777, 21.6], [6.252, 9.486, 15.588], [10.488, 2.528, 23.354], [8.048, 9.526, 23.404], [8.047, 6.021, 23.409], [4.568, 8.309, 16.27], [6.605, 9.525, 21.882], [1.276, 4.353, 17.61], [6.6, 4.307, 17.624], [2.797, 2.526, 23.415], [10.089, 7.933, 19.316], [10.047, 0.855, 19.388], [3.061, 6.687, 16.141], [2.798, 9.526, 23.414], [1.144, 9.477, 19.723], [3.942, 7.776, 22.992], [7.719, 0.775, 21.588], [5.19, 4.283, 21.404], [2.47, 0.776, 21.602], [0.691, 9.438, 15.979], [1.357, 2.525, 21.883], [4.118, 2.855, 18.631], [7.752, 6.171, 17.874], [6.472, 6.079, 19.703], [10.489, 9.522, 23.354], [9.194, 7.772, 22.981], [10.229, 4.304, 19.205], [8.046, 2.523, 23.403], [5.211, 0.879, 19.212], [5.118, 7.638, 19.32], [1.356, 9.525, 21.883], [2.302, 6.169, 17.998], [7.72, 4.275, 21.59], [7.565, 5.79, 15.793], [0.997, 7.714, 17.855], [5.865, 9.493, 19.744], [7.716, 7.773, 21.596], [3.942, 4.275, 22.991], [10.488, 6.023, 23.351], [9.193, 4.273, 22.979], [3.362, 0.455, 18.409], [0.306, 0.17, 13.665], [5.239, 6.026, 23.366], [9.775, 2.752, 15.719], [2.796, 6.026, 23.411], [5.421, 4.209, 19.219], [1.19, 5.951, 19.742], [9.162, 2.594, 19.207], [5.241, 9.528, 23.36], [6.602, 6.023, 21.887], [0.83, 3.607, 15.938], [3.022, 6.684, 14.037], [2.13, 2.466, 16.11], [8.926, 7.787, 17.383], [9.553, 8.855, 16.13], [7.148, 7.529, 14.772], [3.55, 8.245, 18.181], [6.33, 2.483, 19.831], [5.032, 7.294, 14.662], [9.179, 4.661, 17.407], [1.211, 1.241, 12.536], [1.815, 9.76, 14.588], [6.325, 8.467, 12.683], [9.103, 8.167, 14.549], [1.051, 4.887, 14.745], [7.168, 1.764, 15.483], [10.096, 8.768, 12.85], [9.014, 1.272, 14.4], [2.754, 0.486, 13.034], [3.144, 9.66, 15.801]]}, "run_times": ["melt and quench of 2 cells with the learned potential PET-MAD, 64 runs (164 atoms): 1,983 to 5,738 s each on 4 vCPUs (AMD EPYC, Intel Xeon).", "r²SCAN relaxation, 128 runs (164 atoms): 97 to 1,461 s each on 16 vCPUs (AMD EPYC, Intel Xeon).", "HSE06 single point, 4 runs (164 atoms): 412 to 609 s each on 16 vCPUs (AMD EPYC)."]}